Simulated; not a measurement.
{"material": "amorphous Al₅₇Sr₄₃ oxide", "nominal_atomic_percent": {"Al": 24.95, "O": 56.24, "Sr": 18.82}, "how_its_cells_were_made": "The learned potential PET-MAD-S 1.6 cooled 6 melts of about 99 atoms (starting temperature 3500 to 3900 K) at 77 to 87 K/ps, with its pressure corrected to DFT's, to 45% of their starting temperature, and then to 300 K in a few ps. VASP, in r²SCAN+rVV10 without spin, then relaxed each glass's atoms and volume at 0 K. Springs kept the hot anions from pairing. So fast a quench leaves more disorder than a real glass has, and the composition may really crystallise or unmix.", "cell": "Number 1 of 6. One cell's values scatter about the glass's.", "atoms_in_the_cell": {"Al": 24, "O": 54, "Sr": 18}, "structure": {"method": "A learned potential's quench, last relaxed in r²SCAN+rVV10 by our DFT code.", "cubic_cell_side_angstrom": 11.206, "positions_angstrom": {"Al": [[5.1, 5.7, 4.1], [3.86, 7.22, 9.54], [1.55, 2.4, 7.13], [10.85, 6.02, 5.87], [1.83, 5.42, 8.06], [7.41, 5.5, 2.09], [10.3, 0.78, 7.45], [2.02, 6.7, 1.13], [0.06, 5.4, 10.67], [8.29, 2.46, 5.33], [9.64, 9.49, 8.95], [9.19, 3.85, 11.14], [7.89, 5.45, 5.14], [10.97, 2.96, 4.53], [1.94, 9.63, 2.2], [2.15, 7.54, 4.26], [5.74, 0.24, 0.76], [3.46, 1.86, 11.01], [4.77, 10.99, 3.58], [3.99, 1.14, 8.62], [3.34, 9.89, 10.68], [8.26, 7.52, 7.13], [8.68, 0.8, 10.4], [1.21, 3.58, 1.48]], "O": [[1.98, 2.33, 0.57], [6.96, 1.54, 4.73], [2.14, 8.79, 5.47], [1.05, 2.22, 5.43], [10.54, 4.36, 5.53], [3.21, 6.97, 11.13], [2.29, 5.0, 1.61], [0.19, 1.99, 8.18], [3.22, 6.54, 8.02], [7.07, 0.42, 10.87], [7.75, 4.35, 0.8], [0.63, 6.62, 4.52], [9.15, 6.68, 5.64], [7.91, 6.02, 7.95], [0.31, 6.72, 0.61], [4.79, 4.12, 4.75], [5.44, 9.9, 4.77], [5.39, 6.36, 9.7], [1.39, 5.04, 9.69], [9.77, 0.24, 0.46], [7.64, 3.97, 6.06], [0.45, 6.3, 7.36], [9.49, 2.25, 4.06], [0.03, 10.79, 6.61], [5.65, 5.5, 2.4], [2.05, 7.82, 2.5], [3.13, 0.37, 10.02], [2.22, 4.02, 7.09], [9.64, 5.21, 10.07], [0.63, 3.53, 3.12], [0.41, 10.04, 2.95], [3.63, 6.6, 4.47], [5.43, 0.44, 7.94], [1.9, 9.8, 0.47], [10.86, 4.04, 0.69], [8.21, 4.91, 3.52], [9.0, 2.5, 10.11], [0.03, 9.53, 9.62], [6.38, 6.43, 5.08], [6.78, 8.49, 7.21], [9.27, 0.05, 8.81], [3.63, 8.94, 9.2], [8.5, 9.78, 4.1], [4.07, 2.69, 9.56], [8.19, 7.02, 1.7], [8.5, 8.87, 10.1], [6.17, 11.17, 2.43], [4.13, 1.3, 4.15], [9.57, 8.65, 7.41], [4.8, 1.76, 0.89], [2.9, 1.28, 7.25], [3.33, 10.25, 2.96], [9.01, 1.66, 6.7], [4.92, 10.02, 0.18]], "Sr": [[8.79, 0.43, 2.71], [0.58, 0.66, 10.4], [5.06, 2.11, 6.09], [7.36, 10.67, 6.08], [10.53, 9.13, 4.98], [10.42, 9.04, 0.66], [6.3, 9.82, 9.32], [7.74, 6.67, 10.35], [6.79, 8.63, 3.1], [5.7, 5.35, 7.5], [2.41, 4.3, 4.65], [10.38, 5.71, 2.7], [2.0, 0.05, 4.92], [4.41, 4.79, 0.14], [4.53, 8.36, 6.24], [5.77, 2.68, 2.96], [1.26, 8.72, 7.8], [9.44, 3.9, 7.95]]}}, "density": {"method": "The volume that VASP's r²SCAN+rVV10 gave after the learned potential's quench.", "known_error": "It was 4% from the measured density (root mean square) in 45 oxide glasses and dense films.", "g_per_cm3": 3.64}, "thermal_conductivity": {"method": "Calculated by the harmonic theory of Allen and Feldman, in r²SCAN+rVV10 without spin, by our plane-wave PAW DFT code. That relaxed the cell's atoms again at its volume, to 0.003 eV/Å, and found its force constants by perturbation theory, at 500 eV and Γ. They were interpolated to 4×4×4 wavevectors, with the long-ranged forces of the Born charges. A mode's diffusivity sums its couplings to the others by the heat flux, and we gave that sum's delta function a Gaussian's standard deviation of 1.2 meV, which is four spacings of the lower half of the modes. The modes have Bose–Einstein statistics, and the structure is frozen at every temperature. Anharmonicity, the long free paths of sound waves, any electrons' heat and a film's interfaces are left out.", "known_error": "It usually reads low, and it failed its check on films. For about 55 bulk oxide glasses at room temperature, it gave a median 0.8 of the measured value, and 0.65 to 1.1 for eight in ten. About a quarter of those were measured as diffusivities, which we multiplied by our own heat capacities. For 19 oxide and nitride films the median was 0.8 too, but that range was 0.5 to 1.6, and it predicted the changes between one laboratory's films no better than assuming none. In–Zn and In–Ga–Zn oxides read 0.45 to 0.75, and no oxide of Hf or Zr could be checked. Other temperatures are nearly unchecked, and the cold values can be much lower still, as Si₃N₄'s was at 100 K.", "at_300_k_w_per_m_k": 0.758, "along_x_y_and_z_at_300_k_w_per_m_k": [0.769, 0.739, 0.764], "by_temperature_w_per_m_k": {"100 K": 0.394, "150 K": 0.539, "200 K": 0.639, "250 K": 0.708, "300 K": 0.758, "400 K": 0.82, "500 K": 0.855, "600 K": 0.876}}, "dielectric_response": {"method": "Perturbation theory in r²SCAN+rVV10 by our DFT code, on a shifted 2×2×2 mesh, with the ions' part from the harmonic modes at Γ. One soft mode can dominate that part in a cell.", "known_error": "These weren't themselves checked against measurements. In 356 oxide cells both constants were a median 2% above those of a method in VASP, whose static constant erred by about 25% against measured oxides. That one was 1.6 to 1.8 times too high for five of nine films with much La or Zr, and only 0.4 to 0.6 of the four highest measured constants, those of Nb₂O₅, SrTa₂O₆, LaLuO₃ and a bismuth borate.", "electronic_dielectric_constant": 2.85, "static_dielectric_constant": 10.2, "mean_born_charges_e": {"Al": 2.49, "O": -1.9, "Sr": 2.38}}, "run_times": ["r²SCAN+rVV10 relaxation, perturbation theory with a field and Allen–Feldman sums in our DFT code (96 atoms): 435 s on 16 vCPUs (AMD EPYC)."]}